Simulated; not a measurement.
{"formula": "BaGe2F6", "space_group": "C2/c", "property": "lattice thermal conductivity", "of": {"temperature_K": 300}, "method": {"name": "the phonons' Boltzmann equation with three-phonon, four-phonon and isotope scattering, and wave-like tunnelling between branches, on forces from r²SCAN", "program": "The DFT code, phono3py 4.13 and FourPhonon 1.3, with our own scripts for the force constants", "known_error": "In our test of r²SCAN near 300 K on 7 crystals with such strongly damped phonons, it was typically a factor of 1.4 from the measured value, and mostly too low."}, "notes": ["The crystal is taken as perfectly ordered, and any mixing of its elements on one kind of site, as in a solid solution, would usually lower the conductivity, and greatly if their masses differ widely.", "The conductivity is a mean over directions, for the perfect lattice as it is at 0 K, whether or not that survives to this temperature.", "The force constants were fitted to the forces in 78 randomly displaced supercells, with Born charges found by perturbation theory with r²SCAN.", "The strongest bonds set the cubic forces' share, which says little of a loosely held atom.", "The carriers' medians are weighted by the heat that each mode carries, and that of the free path needn't be the product of the other two. These medians follow whichever modes still carry the heat, so more scattering can raise them.", "Branches are counted from the lowest at each wavevector.", "The phonons' mesh has 350 wavevectors, and a listed mode's share of the heat is that of all its equivalent wavevectors together. The modes nearest Γ also stand for the longer waves that the mesh misses, so their shares, and those of the lowest frequencies, depend on the mesh. The four-phonon rates are sampled at random, so the lifetime and share of a mode that is scattered mostly that way can be far off.", "Tunnelling between branches is in the conductivity, and is left out of the shares of the heat and of the medians.", "An element's sites are numbered in the order in which the structure lists them.", "Wavevectors q are in the reciprocal axes of the conventional cell.", "The remaining notes are on the crystal's structure and ground state.", "The gap of a halide in r²SCAN is typically 25 to 35% too narrow, by our tests."], "caution": "Some of these results are doubtful; see the notes after them.", "values": {"conductivity_W_per_m_K": 0.74, "conductivity_by_axis_W_per_m_K": {"a": 0.75, "b": 0.66, "c": 0.72}, "principal_conductivities_W_per_m_K": [0.66, 0.7, 0.87], "isotopically_pure_conductivity_W_per_m_K": 0.74, "conductivity_in_100_nm_grains_W_per_m_K": 0.68, "conductivity_by_axis_within_one_100_nm_grain_W_per_m_K": {"a": 0.7, "b": 0.6, "c": 0.66}, "frequency_below_which_heat_is_carried_in_100_nm_grains_cm-1": {"50%": 32, "90%": 159}, "percent_of_heat_by_the_lowest_three_branches_in_100_nm_grains": 67, "lattice_thermal_diffusivity_mm2_per_s": 0.36, "isochoric_heat_capacity_MJ_per_m3_K": 2.06, "heat_carriers": {"median_free_path_nm": 7.3, "median_speed_km_per_s": 1.7, "median_lifetime_ps": 4.0, "percent_of_heat_capacity_that_carries_half_the_heat": 0.74}, "frequency_below_which_heat_is_carried_cm-1": {"50%": 29, "90%": 139}, "percent_of_heat_by_frequency_cm-1": {"0 to 50": 72, "50 to 100": 14, "100 to 150": 4, "150 to 200": 1, "200 to 250": 1, "250 to 300": 1, "300 to 350": 1, "350 to 400": 0, "400 to 450": 1, "over 450": 4}, "percent_of_heat_by_branch": {"1": 27, "2": 22, "3": 22, "4": 5, "5": 2, "6": 1, "7 to 54": 21}, "modes_that_carry_the_most_heat": [{"branch": 3, "at": "q = (0, 1/7, 0)", "equivalent_wavevectors": 2, "frequency_cm-1": 15, "speed_km_per_s": 2.6, "lifetime_ps": 31, "percent_of_heat": 4.6}, {"branch": 3, "at": "q = (1/5, 0, −1/5)", "equivalent_wavevectors": 2, "frequency_cm-1": 23, "speed_km_per_s": 2.8, "lifetime_ps": 12, "percent_of_heat": 3.2}, {"branch": 1, "at": "q = (1/5, 1/7, −1/5)", "equivalent_wavevectors": 4, "frequency_cm-1": 11, "speed_km_per_s": 2.0, "lifetime_ps": 14, "percent_of_heat": 3.1}, {"branch": 3, "at": "q = (1/5, 0, 0)", "equivalent_wavevectors": 2, "frequency_cm-1": 25, "speed_km_per_s": 3.1, "lifetime_ps": 7.8, "percent_of_heat": 2.3}, {"branch": 2, "at": "q = (1/5, 0, 0)", "equivalent_wavevectors": 2, "frequency_cm-1": 16, "speed_km_per_s": 2.3, "lifetime_ps": 14, "percent_of_heat": 2.2}, {"branch": 2, "at": "q = (1/5, 1/7, 0)", "equivalent_wavevectors": 4, "frequency_cm-1": 21, "speed_km_per_s": 2.2, "lifetime_ps": 8.7, "percent_of_heat": 2.1}, {"branch": 3, "at": "q = (1/5, 1/7, 0)", "equivalent_wavevectors": 4, "frequency_cm-1": 29, "speed_km_per_s": 2.8, "lifetime_ps": 5.5, "percent_of_heat": 2.0}, {"branch": 3, "at": "q = (1/5, 1/7, −1/5)", "equivalent_wavevectors": 4, "frequency_cm-1": 32, "speed_km_per_s": 2.6, "lifetime_ps": 5.3, "percent_of_heat": 1.8}], "heat_capacity_weighted_anharmonic_linewidth_percent_of_frequency": 7.2, "cubic_forces_at_classical_thermal_displacements_percent_of_harmonic": 21, "four_phonon_percent_of_heat_carrying_phonons_scattering": 20, "tunnelling_percent_of_conductivity": 37}, "structure": {"cell": {"a": 11.579, "b": 8.097, "c": 8.505, "beta": 126.75}, "sites": [["Ba", "4e", 0, 0.1492, 0.25], ["Ge", "8f", 0.1665, 0.3982, 0.7481], ["F", "8f", 0.1075, 0.3884, 0.1582], ["F", "8f", 0.141, 0.031, 0.0837], ["F", "8f", 0.1976, 0.3661, 0.5592]], "relaxed_in": "r²SCAN", "starting_structure": "a calculated one from the Alexandria database"}, "ground_state": {"method": "r²SCAN", "program": "dft", "energy_above_hull_meV_per_atom": 60, "magnetic_order": "none"}, "notes_on_the_results": {"notes": ["The direction of the lowest principal value lies along b.", "The conductivity would be 18% higher without four-phonon scattering, and unchanged in the relaxation-time approximation.", "Our own correction for the longest sound waves, which phono3py's mesh samples poorly, gives 10% of the conductivity.", "The grains' walls are taken to scatter every phonon. The conductivity in grains includes 0.28 W/(m K) of tunnelling, which was calculated again with the walls' scattering added to the modes' widths. The values by axis within one grain include tunnelling.", "Tunnelling isn't calculated again for the mean values without four-phonon scattering and with one isotope of each element, but is held at 0.28 W/(m K).", "By the fitted force constants, the lowest optical mode at Γ is 42 cm⁻¹, with 49% of its kinetic energy on Ge and 45% on F (21% on F2 and 16% on F1); and the lowest mode of the waves that double the cell, at q = (1/2, 1/2, 1/2), is 22 cm⁻¹, with 47% of its kinetic energy on Ba, 29% on Ge and 24% on F (10% on F3). Under 40 cm⁻¹ the fit can be off by tens of cm⁻¹, and can hide a weak instability. A mode can be low because its atoms are heavy, so these shares needn't show which atom is held most loosely.", "At 300 K its phonons are strongly damped. Heat then also shifts their frequencies, which is left out, and can change the value by a third or more.", "A separate calculation of its harmonic spectrum, by frozen waves, found no imaginary mode at its own wavevectors."]}, "run_times": {"this_property": ["Drawing of randomly displaced supercells: 2 s on 4 vCPUs (AMD EPYC).", "r²SCAN single point, 52 runs: from 6 s (90 atoms, 2 k-points) to 19 s (90 atoms, 6 k-points) on 16 vCPUs (AMD EPYC), summing to 8.3 min.", "r²SCAN single point, 30 runs: from 12 s (72 atoms, 2 k-points) to 22 s (54 atoms, 4 k-points) on 4 vCPUs (AMD EPYC), summing to 8.6 min.", "r²SCAN DFPT permittivity and Born charges with their ground state (18 atoms, 32 k-points, further k-points of its own for the field's response): 12 s on 16 vCPUs (AMD EPYC).", "phono3py and FourPhonon, phonon Boltzmann transport with three-phonon scattering and randomly sampled four-phonon processes, after a fit of force constants to given forces (18 atoms, 350 three-phonon q-points): 7.6 min on 16 vCPUs (Intel Xeon).", "Together these used 4.9 vCPU-hours."]}}